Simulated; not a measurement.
{"material": "amorphous BaSiO₃ on GaN", "family": "amorphous insulators on GaN and silicon carbide", "design": {"channel": "GaN", "host": "Ba", "guest": "Si", "share": 0.5, "nitrogen": 0}, "what": "one periodic stack of amorphous BaSiO₃ and GaN(0001), with two interfaces", "formula": "Ba22Ga120H18N120O75Si22", "method": "Quenched from the melt with the learned potential PET-MAD, and partly relaxed in r²SCAN with the channel's inner planes held. The barriers use this stack's line-up, HSE06 edges for the channel, and dielectric-dependent PBE0 edges for the vibrating glass. The channel is two mirrored halves, whose backs are capped with hydrogen and face each other across a gap.", "check_against_measurements": {"summary": "Barriers for holes were compared with 18 photoemission values from three groups, mostly of simple oxides on GaN. A change of insulator within one group's values was 0.63 eV off, against 1.03 eV for predicting no change, but among the metal oxides alone it was hardly better than predicting no change. Barriers for electrons failed the same check (1.6 eV off, no better than no change), and oxynitrides, the interface's own dipole and the other properties are unchecked.", "properties": {"barrier for holes": {"bar": "missed, with an error in a change of 0.63 eV, where 0.5 was allowed and predicting no change gives 1.03", "least_change_taken_as_resolved": "0.65 eV"}}, "failed": {"barrier for electrons": "an error in a change of 1.63 eV, against a bar of 0.50 and 1.60 for predicting no change"}}, "known_limit": "Against 12 measured cases on GaN and SiC, ten of this method's conduction edges were within about 0.8 eV, as often high as low. MgO's was about 3 eV too low, and that of an oxide of Al and Ti 1.5 eV too high. So a change in the barrier for electrons between insulators was no better than predicting none.", "caveats": ["By our own rule, a cell is partly crystallised if its cations' strongest Bragg peak is over half a perfect crystal's. Glassy ones have 0.15 to 0.4 of it, and some lie between.", "The hybrid's gaps of these glasses can miss those of real films by about 2 eV either way. Silica's is 9.9 eV against a measured 8.9 (Afanas'ev and Stesmans, 2000), and MgO's barriers on GaN are 2.3 eV for holes and 0.1 for electrons, against a measured 1.2 and 2.8 (Supardan and colleagues, 2019)."], "against_photoemission": "This very pair wasn't compared. In the check's SiO₂ on GaN, the barrier for holes is within 0.1 eV of the median of 2 series of measurements (whose values span 1.2 eV). This design may miss by another amount.", "quench_ps": 13.8, "partly_crystallised": false, "strongest_bragg_peak_of_the_cations": 0.174, "barriers_ev": {"electrons": 2.74, "holes": 1.012}, "r2scan_gap_at_one_k_point_ev": 1.598, "largest_force_left_ev_angstrom": 1.794, "structure_from_learned_potential": {"lattice_angstrom": [[9.567, 5.524, 0.0], [-9.567, 5.524, 0.0], [0.0, 0.0, 50.049]], "sites_fractional": [["Ga", 0.0008, 0.4965, 0.5595], ["Ga", 0.1745, 0.8379, 0.5626], ["Ga", 0.0056, 0.9995, 0.5597], ["Ga", 0.1692, 0.3326, 0.5601], ["Ga", 0.3446, 0.6696, 0.5621], ["Ga", 0.3352, 0.1671, 0.559], ["Ga", 0.5074, 0.4983, 0.5612], ["Ga", 0.6674, 0.834, 0.559], ["Ga", 0.4985, 0.0037, 0.5599], ["Ga", 0.6697, 0.3321, 0.5591], ["Ga", 0.838, 0.6656, 0.5603], ["Ga", 0.8367, 0.1662, 0.5572], ["N", 0.1728, 0.6673, 0.5503], ["N", 0.3324, 0.9993, 0.5462], ["N", 0.1673, 0.1671, 0.5473], ["N", 0.3388, 0.4992, 0.549], ["N", 0.5038, 0.8387, 0.5476], ["N", 0.5026, 0.332, 0.5468], ["N", 0.6705, 0.6689, 0.5482], ["N", 0.8362, 0.9986, 0.5472], ["N", 0.6703, 0.1657, 0.5475], ["N", 0.8377, 0.5, 0.5466], ["N", 0.0052, 0.8321, 0.5487], ["N", 0.0032, 0.3317, 0.5465], ["Ga", 0.1682, 0.6677, 0.5097], ["Ga", 0.3326, 0.9995, 0.5082], ["Ga", 0.1669, 0.1669, 0.5084], ["Ga", 0.3344, 0.5001, 0.5093], ["Ga", 0.5, 0.8341, 0.5086], ["Ga", 0.5, 0.3332, 0.5083], ["Ga", 0.667, 0.6664, 0.5088], ["Ga", 0.8337, 0.9994, 0.5081], ["Ga", 0.6664, 0.1664, 0.5082], ["Ga", 0.8339, 0.5, 0.5082], ["Ga", 0.0012, 0.8328, 0.5091], ["Ga", 0.0009, 0.3336, 0.5078], ["N", 0.0, 0.5, 0.4959], ["N", 0.1667, 0.8333, 0.4959], ["N", 0.0, 0.0, 0.4959], ["N", 0.1667, 0.3333, 0.4959], ["N", 0.3333, 0.6667, 0.4959], ["N", 0.3333, 0.1667, 0.4959], ["N", 0.5, 0.5, 0.4959], ["N", 0.6667, 0.8333, 0.4959], ["N", 0.5, 0.0, 0.4959], ["N", 0.6667, 0.3333, 0.4959], ["N", 0.8333, 0.6667, 0.4959], ["N", 0.8333, 0.1667, 0.4959], ["Ga", 0.0, 0.5, 0.4568], ["Ga", 0.1667, 0.8333, 0.4568], ["Ga", 0.0, 0.0, 0.4568], ["Ga", 0.1667, 0.3333, 0.4568], ["Ga", 0.3333, 0.6667, 0.4568], ["Ga", 0.3333, 0.1667, 0.4568], ["Ga", 0.5, 0.5, 0.4568], ["Ga", 0.6667, 0.8333, 0.4568], ["Ga", 0.5, 0.0, 0.4568], ["Ga", 0.6667, 0.3333, 0.4568], ["Ga", 0.8333, 0.6667, 0.4568], ["Ga", 0.8333, 0.1667, 0.4568], ["N", 0.1667, 0.6667, 0.444], ["N", 0.3333, 1.0, 0.444], ["N", 0.1667, 0.1667, 0.444], ["N", 0.3333, 0.5, 0.444], ["N", 0.5, 0.8333, 0.444], ["N", 0.5, 0.3333, 0.444], ["N", 0.6667, 0.6667, 0.444], ["N", 0.8333, 1.0, 0.444], ["N", 0.6667, 0.1667, 0.444], ["N", 0.8333, 0.5, 0.444], ["N", 0.0, 0.8333, 0.444], ["N", 1.0, 0.3333, 0.444], ["Ga", 0.1667, 0.6667, 0.4049], ["Ga", 0.3333, 1.0, 0.4049], ["Ga", 0.1667, 0.1667, 0.4049], ["Ga", 0.3333, 0.5, 0.4049], ["Ga", 0.5, 0.8333, 0.4049], ["Ga", 0.5, 0.3333, 0.4049], ["Ga", 0.6667, 0.6667, 0.4049], ["Ga", 0.8333, 1.0, 0.4049], ["Ga", 0.6667, 0.1667, 0.4049], ["Ga", 0.8333, 0.5, 0.4049], ["Ga", 0.0, 0.8333, 0.4049], ["Ga", 1.0, 0.3333, 0.4049], ["N", 0.0, 0.5, 0.3921], ["N", 0.1667, 0.8333, 0.3921], ["N", 0.0, 0.0, 0.3921], ["N", 0.1667, 0.3333, 0.3921], ["N", 0.3333, 0.6667, 0.3921], ["N", 0.3333, 0.1667, 0.3921], ["N", 0.5, 0.5, 0.3921], ["N", 0.6667, 0.8333, 0.3921], ["N", 0.5, 0.0, 0.3921], ["N", 0.6667, 0.3333, 0.3921], ["N", 0.8333, 0.6667, 0.3921], ["N", 0.8333, 0.1667, 0.3921], ["Ga", 0.0, 0.5, 0.353], ["Ga", 0.1667, 0.8333, 0.353], ["Ga", 0.0, 0.0, 0.353], ["Ga", 0.1667, 0.3333, 0.353], ["Ga", 0.3333, 0.6667, 0.353], ["Ga", 0.3333, 0.1667, 0.353], ["Ga", 0.5, 0.5, 0.353], ["Ga", 0.6667, 0.8333, 0.353], ["Ga", 0.5, 0.0, 0.353], ["Ga", 0.6667, 0.3333, 0.353], ["Ga", 0.8333, 0.6667, 0.353], ["Ga", 0.8333, 0.1667, 0.353], ["N", 0.1667, 0.6667, 0.3402], ["N", 0.3333, 1.0, 0.3402], ["N", 0.1667, 0.1667, 0.3402], ["N", 0.3333, 0.5, 0.3402], ["N", 0.5, 0.8333, 0.3402], ["N", 0.5, 0.3333, 0.3402], ["N", 0.6667, 0.6667, 0.3402], ["N", 0.8333, 1.0, 0.3402], ["N", 0.6667, 0.1667, 0.3402], ["N", 0.8333, 0.5, 0.3402], ["N", 0.0, 0.8333, 0.3402], ["N", 1.0, 0.3333, 0.3402], ["H", 0.3333, 1.0, 0.3199], ["H", 0.1667, 0.1667, 0.3199], ["H", 0.3333, 0.5, 0.3199], ["H", 0.5, 0.8333, 0.3199], ["H", 0.6667, 0.6667, 0.3199], ["H", 0.6667, 0.1667, 0.3199], ["H", 0.8333, 0.5, 0.3199], ["H", 0.0, 0.8333, 0.3199], ["H", 1.0, 0.3333, 0.3199], ["Ga", 0.9987, 0.4979, 0.0029], ["Ga", 0.1597, 0.827, 0.999], ["Ga", 0.0026, 0.0013, 0.0011], ["Ga", 0.1608, 0.3319, 0.0007], ["Ga", 0.3313, 0.6598, 0.9974], ["Ga", 0.3314, 0.1666, 0.0022], ["Ga", 0.5011, 0.5054, 0.999], ["Ga", 0.6794, 0.8349, 0.9969], ["Ga", 0.497, 0.9964, 0.9991], ["Ga", 0.6654, 0.3318, 0.0007], ["Ga", 0.8302, 0.6582, 0.002], ["Ga", 0.8315, 0.1663, 0.0007], ["N", 0.1702, 0.667, 0.0124], ["N", 0.3284, 0.9939, 0.0122], ["N", 0.1667, 0.1683, 0.0133], ["N", 0.3311, 0.4968, 0.0123], ["N", 0.5041, 0.8303, 0.0092], ["N", 0.4997, 0.3375, 0.0128], ["N", 0.6684, 0.6682, 0.0127], ["N", 0.8348, 0.0013, 0.0128], ["N", 0.662, 0.1621, 0.0127], ["N", 0.8299, 0.4932, 0.0147], ["N", 0.9971, 0.8301, 0.0129], ["N", 0.9969, 0.3299, 0.0148], ["Ga", 0.1683, 0.6674, 0.0516], ["Ga", 0.3326, 0.9985, 0.0516], ["Ga", 0.1666, 0.1673, 0.0523], ["Ga", 0.3332, 0.4997, 0.0514], ["Ga", 0.501, 0.8327, 0.0504], ["Ga", 0.5006, 0.335, 0.0518], ["Ga", 0.6667, 0.6673, 0.0517], ["Ga", 0.833, 0.9999, 0.0517], ["Ga", 0.6662, 0.1662, 0.0518], ["Ga", 0.8326, 0.4986, 0.0529], ["Ga", 0.0001, 0.833, 0.052], ["Ga", 0.9996, 0.3324, 0.0528], ["N", 0.0, 0.5, 0.0647], ["N", 0.1667, 0.8333, 0.0647], ["N", 0.0, 0.0, 0.0647], ["N", 0.1667, 0.3333, 0.0647], ["N", 0.3333, 0.6667, 0.0647], ["N", 0.3333, 0.1667, 0.0647], ["N", 0.5, 0.5, 0.0647], ["N", 0.6667, 0.8333, 0.0647], ["N", 0.5, 0.0, 0.0647], ["N", 0.6667, 0.3333, 0.0647], ["N", 0.8333, 0.6667, 0.0647], ["N", 0.8333, 0.1667, 0.0647], ["Ga", 0.0, 0.5, 0.1038], ["Ga", 0.1667, 0.8333, 0.1038], ["Ga", 0.0, 0.0, 0.1038], ["Ga", 0.1667, 0.3333, 0.1038], ["Ga", 0.3333, 0.6667, 0.1038], ["Ga", 0.3333, 0.1667, 0.1038], ["Ga", 0.5, 0.5, 0.1038], ["Ga", 0.6667, 0.8333, 0.1038], ["Ga", 0.5, 0.0, 0.1038], ["Ga", 0.6667, 0.3333, 0.1038], ["Ga", 0.8333, 0.6667, 0.1038], ["Ga", 0.8333, 0.1667, 0.1038], ["N", 0.1667, 0.6667, 0.1166], ["N", 0.3333, 1.0, 0.1166], ["N", 0.1667, 0.1667, 0.1166], ["N", 0.3333, 0.5, 0.1166], ["N", 0.5, 0.8333, 0.1166], ["N", 0.5, 0.3333, 0.1166], ["N", 0.6667, 0.6667, 0.1166], ["N", 0.8333, 1.0, 0.1166], ["N", 0.6667, 0.1667, 0.1166], ["N", 0.8333, 0.5, 0.1166], ["N", 0.0, 0.8333, 0.1166], ["N", 1.0, 0.3333, 0.1166], ["Ga", 0.1667, 0.6667, 0.1557], ["Ga", 0.3333, 1.0, 0.1557], ["Ga", 0.1667, 0.1667, 0.1557], ["Ga", 0.3333, 0.5, 0.1557], ["Ga", 0.5, 0.8333, 0.1557], ["Ga", 0.5, 0.3333, 0.1557], ["Ga", 0.6667, 0.6667, 0.1557], ["Ga", 0.8333, 1.0, 0.1557], ["Ga", 0.6667, 0.1667, 0.1557], ["Ga", 0.8333, 0.5, 0.1557], ["Ga", 0.0, 0.8333, 0.1557], ["Ga", 1.0, 0.3333, 0.1557], ["N", 0.0, 0.5, 0.1685], ["N", 0.1667, 0.8333, 0.1685], ["N", 0.0, 0.0, 0.1685], ["N", 0.1667, 0.3333, 0.1685], ["N", 0.3333, 0.6667, 0.1685], ["N", 0.3333, 0.1667, 0.1685], ["N", 0.5, 0.5, 0.1685], ["N", 0.6667, 0.8333, 0.1685], ["N", 0.5, 0.0, 0.1685], ["N", 0.6667, 0.3333, 0.1685], ["N", 0.8333, 0.6667, 0.1685], ["N", 0.8333, 0.1667, 0.1685], ["Ga", 0.0, 0.5, 0.2076], ["Ga", 0.1667, 0.8333, 0.2076], ["Ga", 0.0, 0.0, 0.2076], ["Ga", 0.1667, 0.3333, 0.2076], ["Ga", 0.3333, 0.6667, 0.2076], ["Ga", 0.3333, 0.1667, 0.2076], ["Ga", 0.5, 0.5, 0.2076], ["Ga", 0.6667, 0.8333, 0.2076], ["Ga", 0.5, 0.0, 0.2076], ["Ga", 0.6667, 0.3333, 0.2076], ["Ga", 0.8333, 0.6667, 0.2076], ["Ga", 0.8333, 0.1667, 0.2076], ["N", 0.1667, 0.6667, 0.2204], ["N", 0.3333, 1.0, 0.2204], ["N", 0.1667, 0.1667, 0.2204], ["N", 0.3333, 0.5, 0.2204], ["N", 0.5, 0.8333, 0.2204], ["N", 0.5, 0.3333, 0.2204], ["N", 0.6667, 0.6667, 0.2204], ["N", 0.8333, 1.0, 0.2204], ["N", 0.6667, 0.1667, 0.2204], ["N", 0.8333, 0.5, 0.2204], ["N", 0.0, 0.8333, 0.2204], ["N", 1.0, 0.3333, 0.2204], ["H", 0.3333, 1.0, 0.2407], ["H", 0.1667, 0.1667, 0.2407], ["H", 0.3333, 0.5, 0.2407], ["H", 0.5, 0.8333, 0.2407], ["H", 0.6667, 0.6667, 0.2407], ["H", 0.6667, 0.1667, 0.2407], ["H", 0.8333, 0.5, 0.2407], ["H", 0.0, 0.8333, 0.2407], ["H", 1.0, 0.3333, 0.2407], ["O", 0.6877, 0.871, 0.5983], ["O", 0.9893, 0.0913, 0.7249], ["O", 0.9744, 0.6051, 0.9226], ["O", 0.2448, 0.2786, 0.7197], ["O", 0.8114, 0.9142, 0.7627], ["O", 0.7149, 0.6307, 0.8068], ["O", 0.0116, 0.4671, 0.788], ["O", 0.6247, 0.3032, 0.9642], ["O", 0.5113, 0.7415, 0.9232], ["Si", 0.4105, 0.13, 0.8926], ["Ba", 0.6469, 0.4759, 0.9234], ["O", 0.2037, 0.8707, 0.5995], ["Si", 0.8092, 0.6993, 0.8334], ["O", 0.3274, 0.6336, 0.9606], ["O", 0.7954, 0.3902, 0.8939], ["Ba", 0.6846, 0.0204, 0.9208], ["O", 0.8845, 0.8711, 0.8321], ["Ba", 0.2821, 0.4694, 0.7786], ["Si", 0.0053, 0.3254, 0.609], ["O", 0.3694, 0.0677, 0.6395], ["O", 0.6831, 0.3459, 0.5954], ["O", 0.7402, 0.0451, 0.7245], ["Ba", 0.3423, 0.8971, 0.7512], ["Si", 0.8661, 0.4506, 0.7093], ["Ba", 0.0297, 0.7881, 0.7103], ["O", 0.3442, 0.1643, 0.9653], ["O", 0.5699, 0.1417, 0.7337], ["O", 0.5781, 0.0489, 0.6848], ["O", 0.0105, 0.6922, 0.7617], ["Si", 0.4827, 0.1641, 0.9546], ["O", 0.3779, 0.6097, 0.8209], ["Ba", 0.9831, 0.8721, 0.8802], ["O", 0.2992, 0.4947, 0.6893], ["Si", 0.8436, 0.9995, 0.6079], ["Si", 0.662, 0.1253, 0.7111], ["O", 0.8278, 0.6292, 0.5964], ["O", 0.546, 0.9798, 0.7872], ["O", 0.2452, 0.0242, 0.8959], ["Ba", 0.063, 0.9396, 0.7912], ["O", 0.0258, 0.0106, 0.9647], ["O", 0.7083, 0.4799, 0.6392], ["O", 0.5367, 0.6556, 0.6387], ["Ba", 0.6802, 0.627, 0.6769], ["O", 0.9923, 0.4774, 0.9669], ["O", 0.4862, 0.0212, 0.9614], ["Si", 0.0467, 0.565, 0.7616], ["O", 0.7078, 0.6409, 0.8603], ["O", 0.5232, 0.5599, 0.9631], ["O", 0.3213, 0.0068, 0.7957], ["Ba", 0.2705, 0.7624, 0.9203], ["O", 0.5478, 0.4851, 0.5967], ["Ba", 0.6243, 0.8293, 0.8133], ["O", 0.859, 0.9977, 0.6403], ["O", 0.4551, 0.384, 0.6851], ["Si", 0.477, 0.052, 0.806], ["O", 0.4596, 0.2704, 0.8762], ["Si", 0.4346, 0.6029, 0.9421], ["Si", 0.5264, 0.7651, 0.6195], ["Ba", 0.6458, 0.1575, 0.638], ["O", 0.9886, 0.45, 0.5954], ["O", 0.0806, 0.5369, 0.8831], ["O", 0.7719, 0.52, 0.7145], ["O", 0.3138, 0.1495, 0.5952], ["Si", 0.8275, 0.9622, 0.7319], ["O", 0.8298, 0.6106, 0.9665], ["Ba", 0.7724, 0.2192, 0.773], ["O", 0.1165, 0.7848, 0.9622], ["O", 0.3391, 0.7789, 0.8712], ["O", 0.9802, 0.3548, 0.9224], ["O", 0.2083, 0.6246, 0.7533], ["Ba", 0.4565, 0.6092, 0.8712], ["O", 0.9191, 0.7955, 0.9317], ["Ba", 0.7135, 0.6244, 0.7557], ["O", 0.4564, 0.981, 0.8357], ["Si", 0.1443, 0.1473, 0.7397], ["O", 0.4804, 0.1898, 0.9228], ["O", 0.9792, 0.5322, 0.686], ["O", 0.1211, 0.1291, 0.66], ["Si", 0.9938, 0.9872, 0.6515], ["O", 0.4125, 0.6829, 0.596], ["Ba", 0.6811, 0.3824, 0.847], ["O", 0.1422, 0.3253, 0.5971], ["Ba", 0.418, 0.773, 0.6832], ["O", 0.2658, 0.8542, 0.699], ["Ba", 0.0447, 0.31, 0.6893], ["O", 0.7482, 0.8661, 0.9612], ["O", 0.9707, 0.9861, 0.5963], ["Ba", 0.0025, 0.6269, 0.6366], ["O", 0.5944, 0.2167, 0.807], ["Si", 0.9545, 0.4661, 0.9036], ["O", 0.4709, 0.5259, 0.7314], ["O", 0.4793, 0.0367, 0.5949], ["Ba", 0.1982, 0.2134, 0.9276], ["Ba", 0.3521, 0.3637, 0.6347], ["O", 0.9428, 0.447, 0.7377], ["O", 0.4936, 0.042, 0.8864], ["Ba", 0.3634, 0.1111, 0.6916], ["Si", 0.9655, 0.6935, 0.948], ["O", 0.1814, 0.024, 0.7367], ["O", 0.8442, 0.1934, 0.9637], ["O", 0.3726, 0.474, 0.9207], ["O", 0.9111, 0.01, 0.9182], ["Si", 0.3374, 0.0261, 0.6087], ["O", 0.6125, 0.9062, 0.865], ["O", 0.7873, 0.2824, 0.7007], ["O", 0.1413, 0.1939, 0.7697], ["O", 0.7895, 0.8324, 0.7123], ["O", 0.1198, 0.3254, 0.9641], ["Si", 0.9842, 0.3389, 0.9548], ["Si", 0.4772, 0.9235, 0.864], ["Si", 0.3757, 0.4288, 0.7072], ["O", 0.9888, 0.3306, 0.6401], ["O", 0.9344, 0.6642, 0.8378], ["O", 0.5227, 0.8857, 0.6356], ["Si", 0.8946, 0.9212, 0.945], ["Ba", 0.1513, 0.63, 0.8347], ["O", 0.8616, 0.1567, 0.5981], ["Si", 0.6892, 0.4866, 0.6077], ["O", 0.9668, 0.8368, 0.657]]}, "structure_after_r2scan": {"lattice_angstrom": [[9.567, 5.524, 0.0], [-9.567, 5.524, 0.0], [0.0, 0.0, 50.049]], "sites_fractional": [["Ga", 0.9977, 0.4951, 0.56], ["Ga", 0.1718, 0.8376, 0.5629], ["Ga", 0.0016, 0.9982, 0.5602], ["Ga", 0.166, 0.3318, 0.5604], ["Ga", 0.3415, 0.6694, 0.5624], ["Ga", 0.3324, 0.1665, 0.5593], ["Ga", 0.5034, 0.4973, 0.5613], ["Ga", 0.6649, 0.8337, 0.5596], ["Ga", 0.4953, 0.0033, 0.5605], ["Ga", 0.6669, 0.3319, 0.5595], ["Ga", 0.8345, 0.6645, 0.561], ["Ga", 0.8342, 0.1646, 0.5578], ["N", 0.1698, 0.6663, 0.5504], ["N", 0.33, 0.9989, 0.5462], ["N", 0.164, 0.1662, 0.5475], ["N", 0.3357, 0.4989, 0.5491], ["N", 0.5018, 0.8384, 0.5479], ["N", 0.5, 0.3317, 0.5468], ["N", 0.6676, 0.6684, 0.5484], ["N", 0.8329, 0.9977, 0.5472], ["N", 0.6681, 0.1653, 0.5478], ["N", 0.8353, 0.4996, 0.5468], ["N", 0.0021, 0.831, 0.5488], ["N", 0.0002, 0.3305, 0.5467], ["Ga", 0.1677, 0.6676, 0.51], ["Ga", 0.3324, 0.9995, 0.5083], ["Ga", 0.1664, 0.1668, 0.5087], ["Ga", 0.334, 0.5, 0.5095], ["Ga", 0.4999, 0.8343, 0.5089], ["Ga", 0.4997, 0.3331, 0.5085], ["Ga", 0.6668, 0.6666, 0.509], ["Ga", 0.8333, 0.9993, 0.5082], ["Ga", 0.6661, 0.1664, 0.5085], ["Ga", 0.8337, 0.5002, 0.5085], ["Ga", 0.0008, 0.8327, 0.5094], ["Ga", 0.0005, 0.3334, 0.5081], ["N", 0.0, 0.5, 0.4959], ["N", 0.1667, 0.8333, 0.4959], ["N", 0.0, 0.0, 0.4959], ["N", 0.1667, 0.3333, 0.4959], ["N", 0.3333, 0.6667, 0.4959], ["N", 0.3333, 0.1667, 0.4959], ["N", 0.5, 0.5, 0.4959], ["N", 0.6667, 0.8333, 0.4959], ["N", 0.5, 0.0, 0.4959], ["N", 0.6667, 0.3333, 0.4959], ["N", 0.8333, 0.6667, 0.4959], ["N", 0.8333, 0.1667, 0.4959], ["Ga", 0.0, 0.5, 0.4568], ["Ga", 0.1667, 0.8333, 0.4568], ["Ga", 0.0, 0.0, 0.4568], ["Ga", 0.1667, 0.3333, 0.4568], ["Ga", 0.3333, 0.6667, 0.4568], ["Ga", 0.3333, 0.1667, 0.4568], ["Ga", 0.5, 0.5, 0.4568], ["Ga", 0.6667, 0.8333, 0.4568], ["Ga", 0.5, 0.0, 0.4568], ["Ga", 0.6667, 0.3333, 0.4568], ["Ga", 0.8333, 0.6667, 0.4568], ["Ga", 0.8333, 0.1667, 0.4568], ["N", 0.1667, 0.6667, 0.444], ["N", 0.3333, 1.0, 0.444], ["N", 0.1667, 0.1667, 0.444], ["N", 0.3333, 0.5, 0.444], ["N", 0.5, 0.8333, 0.444], ["N", 0.5, 0.3333, 0.444], ["N", 0.6667, 0.6667, 0.444], ["N", 0.8333, 1.0, 0.444], ["N", 0.6667, 0.1667, 0.444], ["N", 0.8333, 0.5, 0.444], ["N", 0.0, 0.8333, 0.444], ["N", 1.0, 0.3333, 0.444], ["Ga", 0.1667, 0.6667, 0.4049], ["Ga", 0.3333, 1.0, 0.4049], ["Ga", 0.1667, 0.1667, 0.4049], ["Ga", 0.3333, 0.5, 0.4049], ["Ga", 0.5, 0.8333, 0.4049], ["Ga", 0.5, 0.3333, 0.4049], ["Ga", 0.6667, 0.6667, 0.4049], ["Ga", 0.8333, 1.0, 0.4049], ["Ga", 0.6667, 0.1667, 0.4049], ["Ga", 0.8333, 0.5, 0.4049], ["Ga", 0.0, 0.8333, 0.4049], ["Ga", 1.0, 0.3333, 0.4049], ["N", 0.0, 0.5, 0.3921], ["N", 0.1667, 0.8333, 0.3921], ["N", 0.0, 0.0, 0.3921], ["N", 0.1667, 0.3333, 0.3921], ["N", 0.3333, 0.6667, 0.3921], ["N", 0.3333, 0.1667, 0.3921], ["N", 0.5, 0.5, 0.3921], ["N", 0.6667, 0.8333, 0.3921], ["N", 0.5, 0.0, 0.3921], ["N", 0.6667, 0.3333, 0.3921], ["N", 0.8333, 0.6667, 0.3921], ["N", 0.8333, 0.1667, 0.3921], ["Ga", 0.0, 0.5, 0.353], ["Ga", 0.1667, 0.8333, 0.353], ["Ga", 0.0, 0.0, 0.353], ["Ga", 0.1667, 0.3333, 0.353], ["Ga", 0.3333, 0.6667, 0.353], ["Ga", 0.3333, 0.1667, 0.353], ["Ga", 0.5, 0.5, 0.353], ["Ga", 0.6667, 0.8333, 0.353], ["Ga", 0.5, 0.0, 0.353], ["Ga", 0.6667, 0.3333, 0.353], ["Ga", 0.8333, 0.6667, 0.353], ["Ga", 0.8333, 0.1667, 0.353], ["N", 0.1667, 0.6667, 0.3402], ["N", 0.3333, 1.0, 0.3402], ["N", 0.1667, 0.1667, 0.3402], ["N", 0.3333, 0.5, 0.3402], ["N", 0.5, 0.8333, 0.3402], ["N", 0.5, 0.3333, 0.3402], ["N", 0.6667, 0.6667, 0.3402], ["N", 0.8333, 1.0, 0.3402], ["N", 0.6667, 0.1667, 0.3402], ["N", 0.8333, 0.5, 0.3402], ["N", 0.0, 0.8333, 0.3402], ["N", 1.0, 0.3333, 0.3402], ["H", 0.3333, 1.0, 0.3199], ["H", 0.1667, 0.1667, 0.3199], ["H", 0.3333, 0.5, 0.3199], ["H", 0.5, 0.8333, 0.3199], ["H", 0.6667, 0.6667, 0.3199], ["H", 0.6667, 0.1667, 0.3199], ["H", 0.8333, 0.5, 0.3199], ["H", 0.0, 0.8333, 0.3199], ["H", 1.0, 0.3333, 0.3199], ["Ga", 0.9997, 0.5004, 0.0028], ["Ga", 0.1606, 0.8297, 0.9991], ["Ga", 0.0036, 0.0039, 0.0012], ["Ga", 0.1618, 0.3345, 0.0006], ["Ga", 0.3331, 0.6627, 0.9979], ["Ga", 0.3329, 0.1692, 0.0019], ["Ga", 0.5022, 0.5073, 0.9988], ["Ga", 0.6808, 0.8378, 0.997], ["Ga", 0.4983, 0.0001, 0.9987], ["Ga", 0.6666, 0.3348, 0.0003], ["Ga", 0.8313, 0.6612, 0.0017], ["Ga", 0.833, 0.1696, 0.0004], ["N", 0.1712, 0.6695, 0.0125], ["N", 0.3295, 0.9963, 0.0122], ["N", 0.1684, 0.1711, 0.0133], ["N", 0.3324, 0.4989, 0.0124], ["N", 0.5057, 0.834, 0.0093], ["N", 0.501, 0.3397, 0.0128], ["N", 0.6693, 0.6705, 0.0127], ["N", 0.8362, 0.0046, 0.0129], ["N", 0.6635, 0.1651, 0.0126], ["N", 0.8311, 0.4961, 0.0145], ["N", 0.9981, 0.8326, 0.0131], ["N", 0.998, 0.3326, 0.0148], ["Ga", 0.1683, 0.6677, 0.0516], ["Ga", 0.3327, 0.9987, 0.0515], ["Ga", 0.1669, 0.1678, 0.0521], ["Ga", 0.3333, 0.4998, 0.0514], ["Ga", 0.5014, 0.8334, 0.0503], ["Ga", 0.5007, 0.3353, 0.0517], ["Ga", 0.6668, 0.6675, 0.0516], ["Ga", 0.8331, 0.0004, 0.0516], ["Ga", 0.6664, 0.1665, 0.0516], ["Ga", 0.8325, 0.4989, 0.0527], ["Ga", 0.0, 0.8331, 0.0519], ["Ga", 0.9996, 0.3326, 0.0527], ["N", 0.0, 0.5, 0.0647], ["N", 0.1667, 0.8333, 0.0647], ["N", 0.0, 0.0, 0.0647], ["N", 0.1667, 0.3333, 0.0647], ["N", 0.3333, 0.6667, 0.0647], ["N", 0.3333, 0.1667, 0.0647], ["N", 0.5, 0.5, 0.0647], ["N", 0.6667, 0.8333, 0.0647], ["N", 0.5, 0.0, 0.0647], ["N", 0.6667, 0.3333, 0.0647], ["N", 0.8333, 0.6667, 0.0647], ["N", 0.8333, 0.1667, 0.0647], ["Ga", 0.0, 0.5, 0.1038], ["Ga", 0.1667, 0.8333, 0.1038], ["Ga", 0.0, 0.0, 0.1038], ["Ga", 0.1667, 0.3333, 0.1038], ["Ga", 0.3333, 0.6667, 0.1038], ["Ga", 0.3333, 0.1667, 0.1038], ["Ga", 0.5, 0.5, 0.1038], ["Ga", 0.6667, 0.8333, 0.1038], ["Ga", 0.5, 0.0, 0.1038], ["Ga", 0.6667, 0.3333, 0.1038], ["Ga", 0.8333, 0.6667, 0.1038], ["Ga", 0.8333, 0.1667, 0.1038], ["N", 0.1667, 0.6667, 0.1166], ["N", 0.3333, 1.0, 0.1166], ["N", 0.1667, 0.1667, 0.1166], ["N", 0.3333, 0.5, 0.1166], ["N", 0.5, 0.8333, 0.1166], ["N", 0.5, 0.3333, 0.1166], ["N", 0.6667, 0.6667, 0.1166], ["N", 0.8333, 1.0, 0.1166], ["N", 0.6667, 0.1667, 0.1166], ["N", 0.8333, 0.5, 0.1166], ["N", 0.0, 0.8333, 0.1166], ["N", 1.0, 0.3333, 0.1166], ["Ga", 0.1667, 0.6667, 0.1557], ["Ga", 0.3333, 1.0, 0.1557], ["Ga", 0.1667, 0.1667, 0.1557], ["Ga", 0.3333, 0.5, 0.1557], ["Ga", 0.5, 0.8333, 0.1557], ["Ga", 0.5, 0.3333, 0.1557], ["Ga", 0.6667, 0.6667, 0.1557], ["Ga", 0.8333, 1.0, 0.1557], ["Ga", 0.6667, 0.1667, 0.1557], ["Ga", 0.8333, 0.5, 0.1557], ["Ga", 0.0, 0.8333, 0.1557], ["Ga", 1.0, 0.3333, 0.1557], ["N", 0.0, 0.5, 0.1685], ["N", 0.1667, 0.8333, 0.1685], ["N", 0.0, 0.0, 0.1685], ["N", 0.1667, 0.3333, 0.1685], ["N", 0.3333, 0.6667, 0.1685], ["N", 0.3333, 0.1667, 0.1685], ["N", 0.5, 0.5, 0.1685], ["N", 0.6667, 0.8333, 0.1685], ["N", 0.5, 0.0, 0.1685], ["N", 0.6667, 0.3333, 0.1685], ["N", 0.8333, 0.6667, 0.1685], ["N", 0.8333, 0.1667, 0.1685], ["Ga", 0.0, 0.5, 0.2076], ["Ga", 0.1667, 0.8333, 0.2076], ["Ga", 0.0, 0.0, 0.2076], ["Ga", 0.1667, 0.3333, 0.2076], ["Ga", 0.3333, 0.6667, 0.2076], ["Ga", 0.3333, 0.1667, 0.2076], ["Ga", 0.5, 0.5, 0.2076], ["Ga", 0.6667, 0.8333, 0.2076], ["Ga", 0.5, 0.0, 0.2076], ["Ga", 0.6667, 0.3333, 0.2076], ["Ga", 0.8333, 0.6667, 0.2076], ["Ga", 0.8333, 0.1667, 0.2076], ["N", 0.1667, 0.6667, 0.2204], ["N", 0.3333, 1.0, 0.2204], ["N", 0.1667, 0.1667, 0.2204], ["N", 0.3333, 0.5, 0.2204], ["N", 0.5, 0.8333, 0.2204], ["N", 0.5, 0.3333, 0.2204], ["N", 0.6667, 0.6667, 0.2204], ["N", 0.8333, 1.0, 0.2204], ["N", 0.6667, 0.1667, 0.2204], ["N", 0.8333, 0.5, 0.2204], ["N", 0.0, 0.8333, 0.2204], ["N", 1.0, 0.3333, 0.2204], ["H", 0.3333, 1.0, 0.2407], ["H", 0.1667, 0.1667, 0.2407], ["H", 0.3333, 0.5, 0.2407], ["H", 0.5, 0.8333, 0.2407], ["H", 0.6667, 0.6667, 0.2407], ["H", 0.6667, 0.1667, 0.2407], ["H", 0.8333, 0.5, 0.2407], ["H", 0.0, 0.8333, 0.2407], ["H", 1.0, 0.3333, 0.2407], ["O", 0.6812, 0.8689, 0.599], ["O", 0.9814, 0.1268, 0.7279], ["O", 0.978, 0.6116, 0.9226], ["O", 0.2392, 0.3097, 0.7251], ["O", 0.7991, 0.885, 0.7517], ["O", 0.7112, 0.6432, 0.8109], ["O", 0.9177, 0.4727, 0.7919], ["O", 0.6281, 0.3099, 0.964], ["O", 0.5175, 0.7487, 0.9242], ["Si", 0.4259, 0.1595, 0.8906], ["Ba", 0.6556, 0.4858, 0.92], ["O", 0.1991, 0.8701, 0.5997], ["Si", 0.8143, 0.7271, 0.8357], ["O", 0.3318, 0.6384, 0.9614], ["O", 0.8033, 0.3994, 0.8928], ["Ba", 0.6856, 0.0292, 0.9197], ["O", 0.8685, 0.8953, 0.8328], ["Ba", 0.2952, 0.4815, 0.78], ["Si", 0.9998, 0.3236, 0.6094], ["O", 0.3619, 0.0693, 0.6399], ["O", 0.6744, 0.346, 0.5956], ["O", 0.7215, 0.0471, 0.7239], ["Ba", 0.3237, 0.8941, 0.7532], ["Si", 0.866, 0.4671, 0.7115], ["Ba", 0.0204, 0.8028, 0.7121], ["O", 0.3473, 0.1702, 0.9651], ["O", 0.5531, 0.1475, 0.7337], ["O", 0.5736, 0.0732, 0.684], ["O", 0.9958, 0.7138, 0.7628], ["Si", 0.4865, 0.1723, 0.9539], ["O", 0.3813, 0.6221, 0.8223], ["Ba", 0.9924, 0.9, 0.8802], ["O", 0.2932, 0.5207, 0.6931], ["Si", 0.8395, 0.9957, 0.6091], ["Si", 0.6513, 0.1376, 0.7115], ["O", 0.8173, 0.6274, 0.5971], ["O", 0.535, 0.9876, 0.786], ["O", 0.2585, 0.0631, 0.8919], ["Ba", 0.0543, 0.9492, 0.793], ["O", 0.0273, 0.0162, 0.965], ["O", 0.6912, 0.4751, 0.6397], ["O", 0.5245, 0.6546, 0.6394], ["Ba", 0.6691, 0.6247, 0.6775], ["O", 0.9949, 0.4822, 0.9669], ["O", 0.4887, 0.0284, 0.9612], ["Si", 0.0121, 0.576, 0.7681], ["O", 0.7294, 0.6635, 0.8642], ["O", 0.5233, 0.5592, 0.9631], ["O", 0.3087, 0.0071, 0.7982], ["Ba", 0.2699, 0.7601, 0.9218], ["O", 0.5361, 0.4827, 0.5971], ["Ba", 0.6162, 0.8425, 0.8145], ["O", 0.845, 0.994, 0.6415], ["O", 0.4335, 0.3909, 0.687], ["Si", 0.4664, 0.0522, 0.8069], ["O", 0.4916, 0.3102, 0.877], ["Si", 0.4382, 0.6078, 0.9424], ["Si", 0.5196, 0.7663, 0.6199], ["Ba", 0.6437, 0.1633, 0.6369], ["O", 0.9801, 0.4466, 0.5958], ["O", 0.0875, 0.5491, 0.8823], ["O", 0.7696, 0.5348, 0.7165], ["O", 0.3076, 0.1494, 0.5953], ["Si", 0.8271, 0.9808, 0.7256], ["O", 0.8324, 0.6183, 0.9662], ["Ba", 0.7525, 0.226, 0.7722], ["O", 0.1175, 0.7905, 0.9624], ["O", 0.345, 0.7937, 0.8741], ["O", 0.9862, 0.3643, 0.9221], ["O", 0.177, 0.6262, 0.7719], ["Ba", 0.4646, 0.6195, 0.8727], ["O", 0.9242, 0.8056, 0.9314], ["Ba", 0.7074, 0.6161, 0.7605], ["O", 0.4505, 0.9626, 0.8343], ["Si", 0.1334, 0.1684, 0.7425], ["O", 0.4846, 0.1979, 0.9223], ["O", 0.97, 0.542, 0.6866], ["O", 0.0909, 0.1142, 0.6684], ["Si", 0.954, 0.9738, 0.6613], ["O", 0.4021, 0.686, 0.5968], ["Ba", 0.7113, 0.4101, 0.8443], ["O", 0.138, 0.3261, 0.5975], ["Ba", 0.4171, 0.7926, 0.6828], ["O", 0.2609, 0.8623, 0.7029], ["Ba", 0.0422, 0.3258, 0.6899], ["O", 0.7503, 0.8703, 0.9616], ["O", 0.9619, 0.981, 0.5961], ["Ba", 0.9959, 0.6371, 0.6372], ["O", 0.5808, 0.2156, 0.81], ["Si", 0.9615, 0.4755, 0.9028], ["O", 0.4761, 0.5497, 0.7323], ["O", 0.4732, 0.0383, 0.5952], ["Ba", 0.2021, 0.2215, 0.9274], ["Ba", 0.3409, 0.356, 0.6356], ["O", 0.9515, 0.4762, 0.7396], ["O", 0.5039, 0.0688, 0.883], ["Ba", 0.3506, 0.1191, 0.6929], ["Si", 0.9673, 0.701, 0.9476], ["O", 0.1683, 0.0446, 0.738], ["O", 0.8467, 0.1995, 0.9635], ["O", 0.3709, 0.4816, 0.9206], ["O", 0.9124, 0.0208, 0.919], ["Si", 0.3306, 0.0263, 0.6091], ["O", 0.6169, 0.9195, 0.8667], ["O", 0.7864, 0.2965, 0.7053], ["O", 0.1292, 0.2072, 0.7732], ["O", 0.8256, 0.9037, 0.6971], ["O", 0.1216, 0.3304, 0.9642], ["Si", 0.987, 0.3446, 0.9544], ["Si", 0.4805, 0.9347, 0.8647], ["Si", 0.3684, 0.4492, 0.7096], ["O", 0.9852, 0.329, 0.6404], ["O", 0.9587, 0.7201, 0.8375], ["O", 0.5185, 0.8894, 0.6357], ["Si", 0.8962, 0.9284, 0.9451], ["Ba", 0.1713, 0.6702, 0.834], ["O", 0.8581, 0.1543, 0.5987], ["Si", 0.6777, 0.4849, 0.6082], ["O", 0.9477, 0.8279, 0.6583]]}, "definitions": "The barrier for holes is the channel's valence edge less the insulator's, and that for electrons is the insulator's conduction edge less the channel's. By our own rule, the glass's valence edge passes over one filled level for every 20 anions, which in oxides usually puts it 0.2 to 0.7 eV under the highest, and with nitrogen can put it further. Its conduction edge passes over up to as many empty levels that are spread over fewer than ten atoms.", "run_times": ["r²SCAN and HSE06 on the channel's crystal (4 atoms): 11 s on 16 vCPUs (Intel Xeon).", "melt, quench and vibrations of the glass with PET-MAD, 6 runs (105 atoms): 1,019 to 1,570 s each on 4 vCPUs (AMD EPYC, Intel Xeon).", "r²SCAN relaxation of the glass in the DFT code, 6 runs (105 atoms): 133 to 418 s each on 16 vCPUs (AMD EPYC).", "levels of the glass in the DFT code, once with HSE06 and twice with dielectric-dependent PBE0, 6 runs (105 atoms): 228 to 705 s each on 16 vCPUs (AMD EPYC, Intel Xeon).", "melt and quench of the insulator on the channel with PET-MAD, 10 runs (287 atoms): 777 to 1,509 s each on 16 vCPUs (AMD EPYC, Intel Xeon).", "r²SCAN relaxation of the stack in the DFT code, 10 runs (377 atoms): 373 to 1,423 s each on 16 vCPUs (AMD EPYC, Intel Xeon)."]}